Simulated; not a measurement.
{"formula": "Cs2CdO2", "space_group": "C2/m", "property": "electric field gradients and quadrupole couplings", "method": {"name": "r²SCAN+rVV10", "program": "dft", "known_error": "In our tests on 74 crystals, 83 quadrupole couplings of various elements lay typically 10% from the measured ones, and within 25% four times in five, though small ones can be far off."}, "notes": ["The gradients are for atoms at rest. Vzz is the tensor's principal value of largest size. A coupling is the size of eQVzz/h, for the isotope's tabulated quadrupole moment Q (Stone, IAEA, INDC(NDS)-0833, 2021). A site's number counts its element's sites in the structure's order.", "The remaining notes are on the crystal's structure and ground state.", "The gap of an oxide of Zn, Cd, In or tetravalent Sn in r²SCAN+rVV10 is often half the real one."], "caution": "Some of these results are doubtful; see the notes after them.", "values": {"sites": {"Cs1": {"Vzz_1e21_V_per_m2": -9.78, "asymmetry": 0.92, "isotope": "133Cs", "quadrupole_coupling_size_MHz": 0.811, "highest_NQR_line_MHz": 0.158}, "Cs2": {"Vzz_1e21_V_per_m2": 14.3, "asymmetry": 0.12, "isotope": "133Cs", "quadrupole_coupling_size_MHz": 1.18, "highest_NQR_line_MHz": 0.253}, "Cd": {"Vzz_1e21_V_per_m2": -30.0, "asymmetry": 0.98}, "O1": {"Vzz_1e21_V_per_m2": 10.3, "asymmetry": 0.21, "Vzz_axis": "towards a neighbouring Cd", "isotope": "17O", "quadrupole_coupling_size_MHz": 6.39, "highest_NQR_line_MHz": 1.9}, "O2": {"Vzz_1e21_V_per_m2": 6.74, "asymmetry": 0.36, "Vzz_axis": "at 12° to its shortest bond (to Cd)", "isotope": "17O", "quadrupole_coupling_size_MHz": 4.17, "highest_NQR_line_MHz": 1.22}}}, "structure": {"cell": {"a": 12.721, "b": 6.159, "c": 7.754, "beta": 120.31}, "sites": [["Cs", "4i", 0.0178, 0, 0.2565], ["Cs", "4i", 0.328, 0, 0.8966], ["Cd", "4i", 0.3582, 0, 0.3882], ["O", "4i", 0.1941, 0, 0.1364], ["O", "4i", 0.4881, 0, 0.6866]], "relaxed_in": "r²SCAN+rVV10", "starting_structure": "a calculated one from the Open Quantum Materials Database"}, "ground_state": {"method": "r²SCAN+rVV10", "program": "dft", "energy_above_hull_meV_per_atom": 37, "magnetic_order": "none"}, "notes_on_the_results": {"notes": ["By Löwdin's projections, O1's p orbital along the axis of Vzz holds 1.53 electrons, and the two across it 1.74 each on average; O2's p orbital along the axis of Vzz holds 1.59 electrons, and the two across it 1.75 each on average. These counts move charge from anions to cations, so they compare only between sites with like neighbours, and to about 0.03 electron. In our tests such counts followed large changes of a gradient, but not always those of about 10%.", "Where the asymmetry is near 1, Vzz's sign and axis say little.", "The remaining notes are on the crystal's structure and ground state.", "The crystal lies 37 meV per atom above another structure of this formula, one built by analogy with a form of Rb₂CdO₂, in space group Pbcn."]}, "run_times": {"this_property": ["r²SCAN+rVV10 single point with electric field gradients (10 atoms, 144 k-points): 36 s on 4 vCPUs (Intel Xeon).", "r²SCAN+rVV10 single point (10 atoms, 144 k-points): 41 s on 4 vCPUs (Intel Xeon).", "Together these used 5.1 vCPU-minutes."]}}